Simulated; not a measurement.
{"formula": "Ba2BiInO6", "space_group": "Pn-3", "property": "band gap", "method": {"name": "HSE06, without phonons or spin–orbit coupling, but for the values that name the coupling", "program": "dft", "known_error": "In our tests on 31 oxides and halides of Zn, Cd, Ga, In, Ge, Sn or Sb, HSE06's gap was nearly always narrower than the measured one, by 0.55 eV on average."}, "notes": ["The change that spin–orbit coupling makes to the gap is from HSE06 made self-consistent with it."], "caution": "The crystal's structure or ground state is in some doubt; see the notes after the results.", "structure": {"origin_choice": 2, "cell": {"a": 8.465}, "sites": [["Ba", "2a", 0.25, 0.25, 0.25], ["Ba", "6d", 0.25, 0.75, 0.75], ["Bi", "4b", 0, 0, 0], ["In", "4c", 0.5, 0.5, 0.5], ["O", "24h", 0.0123, 0.513, 0.7469]], "relaxed_in": "r²SCAN", "starting_structure": "a calculated one from the Materials Project"}, "values": {"band_gap_eV": 1.12, "gap_type": "direct", "valence_top_at": "Γ", "conduction_bottom_at": "Γ", "least_direct_gap_eV": 1.12, "band_gap_with_spin_orbit_eV": 1.12, "least_direct_gap_with_spin_orbit_eV": 1.12}, "ground_state": {"method": "r²SCAN", "program": "dft", "energy_above_hull_meV_per_atom": 0, "band_gap_eV": 0.46, "band_gap_with_spin_orbit_eV": 0.47, "magnetic_order": "none"}, "notes_on_the_results": {"notes": ["The coupling changes the ground state's gap by at most a third, and on average narrows its direct gaps by under a third of the least one, so the bands are taken not to be inverted by it.", "The remaining notes are on the crystal's structure and ground state.", "The ground state's band edges weren't searched for again with spin–orbit coupling, so its gap with that may be too wide."]}, "run_times": {"this_property": ["HSE06 single point (40 atoms, 32 k-points): 47 s on 16 vCPUs (AMD EPYC).", "HSE06 single point with band energies (40 atoms, 3×3×3 k-mesh, bands at 3 k-points): 32 s on 32 vCPUs (AMD EPYC).", "HSE06+SOC single point (40 atoms, 3×3×3 k-mesh): 3.2 min on 32 vCPUs (AMD EPYC).", "Together these used 2.2 vCPU-hours."]}}